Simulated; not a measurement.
{"formula": "Hf3ZrO8", "space_group": "P1", "property": "vacancy", "of": {"defect": "Zr vacancy", "charge": 0}, "method": {"name": "r²SCAN supercell, relaxed in a fixed cell", "program": "dft", "known_error": "In 25 pure metals the vacancy's energy was 0.3 eV from the measured one on average and up to 1.1 eV off, and five vacancies other than O's in compounds with a gap were 0.2 to 1.1 eV too low; no alloy or metallic compound was checked, and of magnetic compounds only two oxides, whose O vacancies were 0.3 and 0.9 eV too high."}, "notes": ["It is in a supercell of 96 atoms that repeats every 10.5 Å.", "In the compound the chemical potential of Zr is at most its element's, and wherever it is lower, the vacancy costs less by as much.", "Only the neutral defect was calculated, though in a crystal with a gap a charged one may cost less.", "The values leave out spin–orbit coupling.", "The remaining notes are on the crystal's structure and ground state.", "The gap in r²SCAN is typically 20 to 30% too narrow, by our tests."], "caution": "Some of these results are doubtful; see the notes after them.", "values": {"formation_energy_with_its_atom_put_in_its_element_eV": 15.83, "the_same_with_no_atom_moved_eV": 18.51, "element_as": "ω-Zr (space group P6/mmm, lower in r²SCAN than its usual form)", "change_of_net_moment_muB": 2.0}, "structure": {"cell": {"a": 5.041, "b": 5.069, "c": 5.256, "alpha": 90.09, "beta": 90.01, "gamma": 90.15}, "sites": [["Hf", "1a", 0, 0, 0], ["Hf", "1a", 0, 0.5007, 0.4353], ["Hf", "1a", 0.5346, 0.5004, 0.9356], ["Zr", "1a", 0.5329, 0.0008, 0.4989], ["O", "1a", 0.1954, 0.1417, 0.3358], ["O", "1a", 0.2008, 0.6429, 0.1035], ["O", "1a", 0.3369, 0.1406, 0.8374], ["O", "1a", 0.3373, 0.6371, 0.6027], ["O", "1a", 0.7301, 0.2514, 0.1981], ["O", "1a", 0.7312, 0.7498, 0.2353], ["O", "1a", 0.8069, 0.2504, 0.7001], ["O", "1a", 0.8076, 0.7491, 0.7367]], "relaxed_in": "r²SCAN", "starting_structure": "an ordered model of a disordered alloy, made by putting other elements into a structure from the Materials Project or the Crystallography Open Database and relaxing it with the learned potential PET-OMat"}, "ground_state": {"method": "r²SCAN", "program": "dft", "energy_above_hull_meV_per_atom": 20, "magnetic_order": "none"}, "notes_on_the_results": {"notes": ["Relaxing moves the nearest atoms: 7 O by between 0.47 Å inwards and 0.60 Å outwards. That counts only the distance from the site, and the whole move is up to 1.09 Å. The distances that shorten by 0.4 Å or more, to under 3.6 Å, are 1 O–O from 2.73 to 1.34 Å, 1 O–Zr from 3.42 to 2.64 Å, 1 Hf–O from 3.70 to 2.93 Å, 1 Hf–O from 4.02 to 3.25 Å, 1 O–O from 2.80 to 2.25 Å, 1 O–O from 2.96 to 2.55 Å and 4 more, which may include new bonds.", "The crystal's gap in r²SCAN is 4.65 eV, and the vacancy leaves 2.0 empty states in it, about 1.2 eV above the valence band.", "Many real oxides, nitrides and halides trap a hole on one or two anions beside a cation's vacancy, and a functional without exact exchange tends to spread it. So such a vacancy's empty levels may lie much deeper in the gap, and nothing here shows that it is a shallow acceptor.", "A learned potential (PET-OMat) gave DFT its first guess. It also pushed the atoms around this vacancy to look for other minima, and the lowest that it reached in that way led DFT to the form that counts. Such a search can miss a still lower one. Six further starting structures for DFT had a new bond or two between the vacancy's anions. Those gave no clearly lower form. Also relaxed: the same site from a starting structure with bonded anions, 1.15 eV higher (its largest move is O's 1.64 Å and its shortest new contact is O–O at 1.41 Å); the same site from the undistorted crystal, 1.27 eV higher (its largest move is O's 0.69 Å and its shortest new contact is O–O at 1.51 Å); the same site from a starting structure with bonded anions, 1.42 eV higher (its largest move is O's 0.98 Å and its shortest new contact is O–O at 1.35 Å); the same site from a starting structure with bonded anions, 1.49 eV higher; the same site from a starting structure with bonded anions, 1.52 eV higher; the same site from a starting structure with bonded anions, 2.39 eV higher; the same site from a starting structure with bonded anions, 2.66 eV higher."]}, "run_times": {"this_property": ["The learned potential PET-OMat, relaxations of a supercell with a vacancy (95 atoms, 1 defect position): 63 s on 16 vCPUs (Intel Xeon).", "r²SCAN relaxation in a fixed cell, 13 runs (8 k-points): from 83 s (96 atoms, 6 steps) to 5.8 min (95 atoms, spin-polarised, 11 steps) on 16 vCPUs (AMD EPYC), summing to 41 min.", "r²SCAN single point, 23 runs: from 9 s (12 atoms, 216 k-points) to 5.3 min (95 atoms, 3×3×3 k-mesh, spin-polarised) on 16 vCPUs (AMD EPYC), summing to 41 min.", "r²SCAN single point (12 atoms, 64 k-points): 12 s on 4 vCPUs (AMD EPYC).", "Together these used 22 vCPU-hours.", "Its runs, timed or not, include those on the perfect crystal, but not any shared ones behind its element's energy."]}}